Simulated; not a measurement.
{"series": "Loss of a proton from Cd(II) with 1 × L-tartrate, at a net charge of q", "what_changes": "the net charge q, by protons", "about": "These values are gathered from the members' own records, and the series may have further members that aren't given here. A pair of members is compared in the methods that have both. The methods disagree on it if two put it in opposite orders, each by more than any stated margin, and it's otherwise too close to tell if one is within that margin. Signs are counted likewise. A percentage is null where the mean size is within the margin. Agreement between methods doesn't show that they're right.", "quantities": [{"quantity": "pKa, with 12 outer waters", "methods_and_checks": ["Single points in def2-TZVPD and SMD water, with any CCSD(T) in a local approximation (DLPNO) and near its basis limit, on B3LYP-D4's structures and vibrations of the lowest forms that a learned potential proposed, at 25 °C. Any CCSD(T) has ωB97M-V's outer waters. All methods share their arrangements, which scatter by about 6 kJ/mol a solute, so small differences between members may be chance. Against 183 pKa values of complexes and oxoacids that were measured, or follow from measured constants, ωB97M-V's values with 12 outer waters were 1.6 powers of ten off on average (26% of their mean size), with a mean error of −0.3. The other methods' average misses were: PBE0-D3(BJ) 2.2, r²SCAN-D4 2.6, CCSD(T) 2.1 (on 81). Between like-charged cases that differ only in the ion or the ligand, the 1548 changes were off by 55% of their measured mean size, and 90% of the 1221 of a power of ten or more had the right sign. Within one oxidation state, the 563 changes were off by 80% of their measured mean size, and 85% of the 362 of a power of ten or more had the right sign. The check of ωB97M-V, whose marks were 2 powers of ten, 50% and 85%, was missed. "], "members": [{"member": "q = +1", "note": "[Cd(C₄H₅O₆)(H₂O)₆]⁺ ⇌ [Cd(C₄H₄O₆)(H₂O)₅] + H₂O + H⁺.", "ωB97M-V": 2.6, "PBE0-D3(BJ)": 0.9, "r²SCAN-D4": 1.1}, {"member": "q = 0", "note": "[Cd(C₄H₄O₆)(H₂O)₅] ⇌ [Cd(C₄H₄O₆)(OH)(H₂O)₂]⁻ + 2 H₂O + H⁺.", "ωB97M-V": 9.3, "PBE0-D3(BJ)": 5.8, "r²SCAN-D4": 6.4}], "agreement": {"margin": 0.5, "all methods": {"on_each_member's_sign": {"agree": 2, "disagree": 0}, "on_each_pair's_order": {"agree": 1, "disagree": 0}}, "PBE0-D3(BJ) against ωB97M-V": {"on_each_member's_sign": {"agree": 2, "disagree": 0}, "on_each_pair's_order": {"agree": 1, "disagree": 0}, "mean_difference": -2.6, "mean_absolute_difference_as_percent_of_the_mean_size": 43.7, "mean_absolute_difference_in_changes_between_members_as_percent_of_their_mean_size": 26.9}, "r²SCAN-D4 against ωB97M-V": {"on_each_member's_sign": {"agree": 2, "disagree": 0}, "on_each_pair's_order": {"agree": 1, "disagree": 0}, "mean_difference": -2.2, "mean_absolute_difference_as_percent_of_the_mean_size": 37.0, "mean_absolute_difference_in_changes_between_members_as_percent_of_their_mean_size": 20.9}}}, {"quantity": "pKa, with no outer waters", "methods_and_checks": ["Single points in def2-TZVPD and SMD water, with any CCSD(T) in a local approximation (DLPNO) and near its basis limit, on B3LYP-D4's structures and vibrations of the lowest forms that a learned potential proposed, at 25 °C. Each species' form was chosen by ωB97M-V, allowing for outer waters, and so needn't be its lowest without them, or in another method. Against 184 pKa values of complexes and oxoacids that were measured, or follow from measured constants, ωB97M-V's values with no outer waters were 3.7 powers of ten off on average (61% of their mean size), with a mean error of −1.6. The other methods' average misses were: PBE0-D3(BJ) 3.7, r²SCAN-D4 3.6, LC-ωPBE-D3(BJ) 3.8, CCSD(T) 4.3 (on 98). Between like-charged cases that differ only in the ion or the ligand, the 1583 changes were off by 91% of their measured mean size, and 87% of the 1256 of a power of ten or more had the right sign. Within one oxidation state, the 564 changes were off by 118% of their measured mean size, and 85% of the 363 of a power of ten or more had the right sign. The check of ωB97M-V, whose marks were 2 powers of ten, 50% and 85%, was missed. "], "members": [{"member": "q = +1", "note": "[Cd(C₄H₅O₆)(H₂O)₆]⁺ ⇌ [Cd(C₄H₄O₆)(H₂O)₅] + H₂O + H⁺.", "ωB97M-V": -1.2, "PBE0-D3(BJ)": 1.5, "r²SCAN-D4": 0.6, "LC-ωPBE-D3(BJ)": 0.4}, {"member": "q = 0", "note": "[Cd(C₄H₄O₆)(H₂O)₅] ⇌ [Cd(C₄H₄O₆)(OH)(H₂O)₂]⁻ + 2 H₂O + H⁺.", "ωB97M-V": 8.8, "PBE0-D3(BJ)": 10.6, "r²SCAN-D4": 10.9, "LC-ωPBE-D3(BJ)": 10.0}], "agreement": {"margin": 0.5, "all methods": {"on_each_member's_sign": {"agree": 1, "disagree": 1}, "on_each_pair's_order": {"agree": 1, "disagree": 0}}, "PBE0-D3(BJ) against ωB97M-V": {"on_each_member's_sign": {"agree": 1, "disagree": 1}, "on_each_pair's_order": {"agree": 1, "disagree": 0}, "mean_difference": 2.25, "mean_absolute_difference_as_percent_of_the_mean_size": 45.0, "mean_absolute_difference_in_changes_between_members_as_percent_of_their_mean_size": 9.0}, "r²SCAN-D4 against ωB97M-V": {"on_each_member's_sign": {"agree": 1, "disagree": 1}, "on_each_pair's_order": {"agree": 1, "disagree": 0}, "mean_difference": 1.95, "mean_absolute_difference_as_percent_of_the_mean_size": 39.0, "mean_absolute_difference_in_changes_between_members_as_percent_of_their_mean_size": 3.0}, "LC-ωPBE-D3(BJ) against ωB97M-V": {"on_each_member's_sign": {"agree": 1, "disagree": 0, "too_close_to_tell": 1}, "on_each_pair's_order": {"agree": 1, "disagree": 0}, "mean_difference": 1.4, "mean_absolute_difference_as_percent_of_the_mean_size": 28.0, "mean_absolute_difference_in_changes_between_members_as_percent_of_their_mean_size": 4.0}}}]}